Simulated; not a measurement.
{"formula": "Zr6Bi2Sb", "space_group": "P-62m", "property": "plasma frequency and Fermi velocity", "method": {"name": "r²SCAN", "program": "The DFT code and BoltzTraP2 26.3.1", "known_error": "In our tests on 28 metals, its plasma frequencies missed the measured ones by 13% in the median and were mostly too high, most of all in the magnets Fe and FeSn, at 1.7 and 2.6 times the measured."}, "notes": ["BoltzTraP2 interpolated the bands from 228 irreducible k-points. The sums over the Fermi surface are at 300 K, without spin–orbit coupling. The plasma frequency is Drude's, unscreened. All electrons are taken to have one mean free path λ, which isn't calculated. Correlations that make electrons heavier are left out."], "values": {"plasma_frequency_eV": 2.08, "rms_fermi_velocity_1e5_m_per_s": 2.17, "resistivity_times_mean_free_path_1e-16_ohm_m2": 27.7, "lowest_plasma_frequency_eV": 1.95, "highest_plasma_frequency_eV": 2.32, "resistivity_times_mean_free_path_along_best_axis_1e-16_ohm_m2": 19.8, "resistivity_times_mean_free_path_along_worst_axis_1e-16_ohm_m2": 34.6}, "structure": {"cell": {"a": 7.818, "c": 4.013}, "sites": [["Zr", "3f", 0.2535, 0, 0], ["Zr", "3g", 0.6082, 0, 0.5], ["Bi", "2c", "1/3", "2/3", 0], ["Sb", "1b", 0, 0, 0.5]], "relaxed_in": "r²SCAN", "starting_structure": "a calculated one from the Alexandria database"}, "ground_state": {"method": "r²SCAN", "program": "dft", "energy_above_hull_meV_per_atom": 33, "magnetic_order": "none"}, "notes_on_the_results": {"notes": ["The plasma frequency is 1.95 eV in the ab plane and 2.32 along c, with a root mean square of 2.08. On their own k-mesh, these sums have 0.83 states per eV and atom at the Fermi level.", "The resistivity times λ is 34.6 × 10⁻¹⁶ Ω m² in the ab plane and 19.8 along c, with a harmonic mean of 27.7."]}, "run_times": {"this_property": ["r²SCAN single point with band energies (9 atoms, 250 k-points, bands at 49 k-points): 21 s on 4 vCPUs (AMD EPYC).", "r²SCAN single point with band energies, 4 runs (9 atoms, 250 k-points): from 11 s (bands at 108 k-points) to 25 s (bands at 320 k-points) on 16 vCPUs (AMD EPYC), summing to 75 s.", "BoltzTraP2, band interpolation and Boltzmann transport, 3 runs (9 atoms, 7 bands): from 3 s (49 irreducible k-points) to 4 s (228 irreducible k-points) on 4 vCPUs (AMD EPYC), summing to 11 s.", "Together these used 22 vCPU-minutes."]}}